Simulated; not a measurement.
{"formula": "Ba2IrPt3Sn4", "space_group": "P-4m2", "property": "optical response and colour of a metal", "method": {"name": "r²SCAN", "program": "dft", "known_error": "In our tests on 21 metals, its reflectance near 633 nm missed the measured one by 4 percentage points in the median, but by 19 to 28 in copper, TiN and AuAl₂, and in an earlier test by 38 in VN."}, "notes": ["The spectrum is that of independent particles, without local fields or spin–orbit coupling. The free electrons' damping isn't calculated, but taken as 0.1 eV. The transitions between bands are smeared by 0.1 eV, and their lifetimes, which would smooth peaks and dips, are left out.", "A reflectance is a flat surface's at normal incidence, and the colour is that of its mirror reflection in daylight. They and ε are means over polarisations. The film is free-standing and has that mean ε, and the sunlight is AM1.5G. The sphere is far smaller than the wavelength, and a value for a range is a mean over photon energy.", "The lowest plasmon is taken as the first energy at which ε₁ rises through zero with an ε₂ under 2, or under 5 if that zero is sharp. The strongest peak of energy loss can lie far higher. Over 8 eV ε₁ often grazes zero, so the plasmon can be many eV wide, and another zero could have counted. Its energy hasn't been tested against measurement."], "values": {"unscreened_plasma_energy_of_free_electrons_eV": 4.08, "least_unscreened_plasma_energy_over_polarisations_eV": 2.48, "polarisation_of_plasmon_and_onset": "across c", "lowest_plasmon_eV": 11.86, "interband_onset_eV": null, "reflectance_percent": {"450 nm": 45, "550 nm": 55, "633 nm": 62, "650 nm": 63}, "permittivity_at_633_nm": {"ε1": -7.9, "ε2": 13}, "interband_ε2": {"0.5 eV": 49, "0.75 eV": 44, "1 eV": 40, "1.25 eV": 24, "1.5 eV": 22, "2 eV": 12, "3 eV": 6.2, "5 eV": 7.2}, "plasmonic_quality_−ε1/ε2_at_633_nm": 0.6, "colour_CIELAB": {"L*": 79, "a*": 2, "b*": 11, "C*": 11}, "sunlight_absorbed_by_an_opaque_piece_percent": 40, "daylight_through_a_10_nm_film_percent": 37, "width_of_hyperbolic_range_eV": 0.0, "absorption_of_a_small_sphere_in_water_um2_per_um3": {"400 to 700 nm": 28, "700 to 1350 nm": 5.6}, "mean_interband_ε2_from_800_to_2500_nm": 35}, "structure": {"cell": {"a": 4.695, "c": 10.876}, "sites": [["Ba", "2g", 0, 0.5, 0.2465], ["Ir", "1a", 0, 0, 0], ["Pt", "1b", 0.5, 0.5, 0], ["Pt", "2g", 0, 0.5, 0.6272], ["Sn", "1c", 0.5, 0.5, 0.5], ["Sn", "1d", 0, 0, 0.5], ["Sn", "2g", 0, 0.5, 0.8791]], "relaxed_in": "r²SCAN", "starting_structure": "a calculated one from the Alexandria database"}, "ground_state": {"method": "r²SCAN", "program": "dft", "energy_above_hull_meV_per_atom": 26, "magnetic_order": "none"}, "notes_on_the_results": {"notes": ["The free electrons' plasma energy is 4.08 eV (4.7 across c and 2.5 along c). The plasmon is given for light polarised across c, where the crystal conducts best. That polarisation's ε₁ first rises through zero at 3.67 eV, but with an ε₂ of 6.1 that is too damped to count as a plasmon. The lowest zero that is sharp, or has little loss, is the plasmon at 11.86 eV.", "Up to 8 eV, the mean ε₂ of the transitions between bands has a local peak of 7.9 at 5.3 eV. For light polarised across c, the ε₂ of the transitions between bands is already over 1 at 0.3 eV, the lowest energy that is looked at, so no onset is given. A clear window, in which it stays under 1 just above the plasmon, is looked for only where the plasmon lies under 5 eV.", "At 633 nm, depending on the polarisation, it reflects 61% across c and 64% along c, a contrast of 3 points.", "The absorption of a small sphere of it in water has no strong, clear peak between 0.5 and 5 eV. The sphere's plasmon needs ε₁ near −3.5 and a small ε₂.", "From 2.79 eV to 3.67 eV, ε₁ is negative for one polarisation and positive for another, and that is the widest of several such stretches. But to count as hyperbolic it has to be larger in size than ε₂ in both, and no such range is 0.05 eV wide. Within that stretch it comes nearest at 2.98 eV, where ε is −1.8 + 6.9i across c and 1.3 + 5.1i along c."]}, "run_times": {"this_property": ["r²SCAN single point with independent-particle optics (10 atoms, 256 k-points, 128-point k-mesh for the optics, 175 bands, k·p interpolation between the k-points): 2.4 min on 4 vCPUs (AMD EPYC)."]}}